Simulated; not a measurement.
{"formula": "C13H11FO4", "space_group": "P-1", "property": "spin–orbit splittings at the band edges", "method": {"name": "r²SCAN with spin–orbit coupling", "program": "dft", "known_error": "In our tests on 11 semiconductors with no atom heavier than tellurium, r²SCAN's split-off energies were typically 5% under the measured ones (in Carrier and Wei, arXiv:cond-mat/0403409), while its gaps are usually too narrow, and its spin splittings have had only one test against measurement (Sakano et al., arXiv:1205.3005)."}, "notes": ["The bands, and so the gap, were made self-consistent with spin–orbit coupling, with no atom moved.", "The crystal has an inversion, which with time reversal keeps every level twofold, so no band's spins are split.", "Coordinates of k are in the reciprocal axes of the conventional cell.", "The remaining notes are on the crystal's structure and ground state.", "In a crystal of molecules, the gap in r²SCAN+rVV10 was typically 35 to 45% narrower than by G₀W₀ in our tests."], "values": {"r²SCAN_gap_without_the_coupling_eV": 2.86, "r²SCAN_gap_with_the_coupling_eV": 2.86, "valence_top_at": "near k = (−0.29, 0.54, 0.08)", "conduction_bottom_at": "Γ", "valence_spin_splitting_meV": 0, "valence_spin_splitting_coefficient_α_eV_Å": 0, "conduction_spin_splitting_meV": 0, "conduction_spin_splitting_coefficient_α_eV_Å": 0}, "structure": {"cell": {"a": 5.743, "b": 7.492, "c": 13.391, "alpha": 104.03, "beta": 96.28, "gamma": 100.72}, "sites": [["C", "2i", 0.0121, 0.2463, 0.1297], ["C", "2i", 0.0306, 0.2527, 0.4331], ["C", "2i", 0.0725, 0.9369, 0.349], ["C", "2i", 0.1479, 0.0879, 0.7143], ["C", "2i", 0.156, 0.1104, 0.4248], ["C", "2i", 0.1899, 0.7786, 0.6305], ["C", "2i", 0.21, 0.7935, 0.3468], ["C", "2i", 0.211, 0.6658, 0.1561], ["C", "2i", 0.2815, 0.9512, 0.7044], ["C", "2i", 0.2568, 0.3448, 0.1173], ["C", "2i", 0.2546, 0.6632, 0.2661], ["C", "2i", 0.3677, 0.2272, 0.0362], ["C", "2i", 0.4038, 0.535, 0.2931], ["H", "2i", 0.0655, 0.6635, 0.8123], ["H", "2i", 0.029, 0.1199, 0.1539], ["H", "2i", 0.105, 0.7931, 0.9454], ["H", "2i", 0.1055, 0.3859, 0.4908], ["H", "2i", 0.2487, 0.188, 0.9616], ["H", "2i", 0.2929, 0.6698, 0.6233], ["H", "2i", 0.2942, 0.791, 0.4231], ["H", "2i", 0.3235, 0.1339, 0.477], ["H", "2i", 0.3894, 0.1, 0.0588], ["H", "2i", 0.4524, 0.9785, 0.7549], ["H", "2i", 0.4589, 0.6929, 0.9708], ["O", "2i", 0.1731, 0.8006, 0.1272], ["O", "2i", 0.2426, 0.5139, 0.0858], ["O", "2i", 0.4223, 0.391, 0.2142], ["O", "2i", 0.4861, 0.4427, 0.6207], ["F", "2i", 0.2395, 0.255, 0.7851]], "relaxed_in": "r²SCAN+rVV10", "starting_structure": "a measured one from the Crystallography Open Database"}, "ground_state": {"method": "r²SCAN+rVV10", "program": "dft", "energy_above_hull_meV_per_atom": 239, "magnetic_order": "none"}, "notes_on_the_results": {"notes": ["Without the coupling, neither edge is a threefold level that lies clear of the other bands, so no split-off energy is given.", "The remaining notes are on the crystal's structure and ground state.", "Its volume ends 8% smaller than in the measured structure from which it began. The calculation leaves out thermal and zero-point expansion."]}, "run_times": {"this_property": ["r²SCAN single point, 2 runs (58 atoms): 4 s (24 k-points) and 25 s (96 k-points) on 16 vCPUs.", "r²SCAN single point with band energies, 2 runs (58 atoms, 24 k-points): 18 s (bands at 110 k-points) and 26 s (bands at 37 k-points) on 16 vCPUs.", "r²SCAN+SOC single point with band energies (58 atoms, 24 k-points, with a search for the band edges over many further k-points): 31 s on 16 vCPUs (Intel Xeon).", "Together these used 28 vCPU-minutes."]}}